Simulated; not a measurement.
{"material": "amorphous Si₆₈Ca₂₀B₁₂ oxynitride with 60% N", "nominal_atomic_percent": {"B": 5.13, "Ca": 8.55, "N": 34.34, "O": 22.89, "Si": 29.08}, "how_its_cells_were_made": "The learned potential PET-MAD-S 1.6 cooled 6 melts of about 99 atoms (starting temperature 3700 to 4200 K) at 100 to 120 K/ps, with its pressure corrected to DFT's, to 45% of their starting temperature, and then to 300 K in a few ps. VASP, in r²SCAN+rVV10 without spin, then relaxed each glass's atoms and volume at 0 K. Springs kept the hot anions from pairing. So fast a quench leaves more disorder than a real glass has, and the composition may really crystallise or unmix.", "caution": "Some of these results are doubtful; see the notes after them.", "cells": 6, "density": {"method": "The volume that VASP's r²SCAN+rVV10 gave after the learned potential's quench.", "known_error": "It was 4% from the measured density (root mean square) in 45 oxide glasses and dense films.", "g_per_cm3": 2.78}, "thermal_conductivity": {"method": "Calculated by the harmonic theory of Allen and Feldman, in r²SCAN+rVV10 without spin, by our plane-wave PAW DFT code. That relaxed each cell's atoms again at its volume, to 0.003 eV/Å, and found its force constants by perturbation theory, at 500 eV and Γ. They were interpolated to 4×4×4 wavevectors, with the long-ranged forces of the Born charges. A mode's diffusivity sums its couplings to the others by the heat flux, and we gave that sum's delta function a Gaussian's standard deviation of 1.5 to 1.7 meV, which is four spacings of the lower half of the modes. The modes have Bose–Einstein statistics, and the structure is frozen at every temperature. Anharmonicity, the long free paths of sound waves, any electrons' heat and a film's interfaces are left out.", "known_error": "It usually reads low, and it failed its check on films. For about 55 bulk oxide glasses at room temperature, it gave a median 0.8 of the measured value, and 0.65 to 1.1 for eight in ten. About a quarter of those were measured as diffusivities, which we multiplied by our own heat capacities. For 19 oxide and nitride films the median was 0.8 too, but that range was 0.5 to 1.6, and it predicted the changes between one laboratory's films no better than assuming none. In–Zn and In–Ga–Zn oxides read 0.45 to 0.75, and no oxide of Hf or Zr could be checked. Other temperatures are nearly unchecked, and the cold values can be much lower still, as Si₃N₄'s was at 100 K.", "numerical_tests": "In tests on three to fourteen oxide cells each, other k-points, a higher cutoff or HSE06 moved the value at 300 K by under 2%. Twice the atoms moved Al₂O₃'s by 2%, and SiO₂'s by −1 ± 8%. VASP's force constants, with our own sum, agreed within 3% in two cells.", "at_300_k_w_per_m_k": 0.979, "its_standard_error_over_the_cells": 0.02, "by_cell_at_300_k_w_per_m_k": {"1": 0.95, "2": 1.02, "3": 0.92, "4": 1.01, "5": 1.06, "6": 0.923}, "thermal_diffusivity_at_300_k_mm2_per_s": 0.492, "by_temperature_w_per_m_k": {"100 K": 0.425, "150 K": 0.633, "200 K": 0.784, "250 K": 0.895, "300 K": 0.979, "400 K": 1.09, "500 K": 1.16, "600 K": 1.21}}, "minimum_thermal_conductivity": {"method": "Cahill and Pohl's formula, for comparison, with the speeds of sound from Voigt's averages of VASP's r²SCAN+rVV10 elastic constants. For those a learned potential proposed how the ions follow a strain.", "known_error": "For about 75 oxides and nitrides, the value at 300 K was a median 1.0 times the measured one, and 0.7 to 1.6 for eight in ten. Such cells' Young's moduli average about a fifth under the measured ones, so the speeds are probably a tenth low.", "longitudinal_and_transverse_speeds_km_per_s": [7.51, 4.26], "at_300_k_w_per_m_k": 1.3, "at_high_temperature_w_per_m_k": 1.7}, "thermodynamics": {"method": "Our harmonic sums over the same r²SCAN+rVV10 modes of our DFT code, at constant volume.", "known_error": "They weren't checked against measurements. They leave out anharmonicity, expansion, the glass transition and the configurational entropy.", "heat_capacity_j_per_g_k": {"100 K": 0.23, "150 K": 0.38, "200 K": 0.511, "250 K": 0.622, "300 K": 0.716, "400 K": 0.856, "500 K": 0.95, "600 K": 1.01}, "vibrational_entropy_at_300_k_j_per_k_and_mole_of_atoms": 13.0, "zero_point_energy_mev_per_atom": 104.0}, "vibrations": {"method": "Our sums over the same harmonic r²SCAN+rVV10 modes and Allen–Feldman diffusivities of our DFT code, with the cells pooled. A participation ratio is 1 where all atoms share a mode's energy equally.", "known_error": "They weren't checked against measurements. In four cells of various glasses, VASP's wavenumbers agreed within about 5 cm⁻¹ (root mean square). So small a cell describes the lowest band poorly, and overstates a localised mode's participation ratio.", "columns": ["per cent of the modes", "their mean diffusivity in mm²/s", "per cent of the conductivity at 300 K", "their mean participation ratio at Γ", "per cent of the infrared intensity at Γ, by the Born charges of every cell"], "by_wavenumber_per_cm": {"0 to 100": [3.6, 0.918, 11.4, 0.15, 0.6], "100 to 200": [11.4, 0.68, 25.4, 0.31, 1.9], "200 to 300": [12.5, 0.583, 22.2, 0.43, 2.4], "300 to 400": [12.6, 0.501, 17.3, 0.47, 4.0], "400 to 500": [11.3, 0.406, 10.9, 0.45, 6.1], "500 to 600": [7.7, 0.303, 4.7, 0.38, 4.9], "600 to 700": [7.0, 0.256, 2.9, 0.3, 5.3], "700 to 800": [7.2, 0.188, 1.8, 0.27, 9.4], "800 to 900": [7.2, 0.165, 1.2, 0.2, 18.1], "900 to 1000": [7.5, 0.209, 1.2, 0.2, 19.3], "1000 to 1100": [5.9, 0.245, 0.8, 0.18, 12.8], "1100 to 1200": [3.4, 0.162, 0.2, 0.09, 6.1], "1200 to 1300": [1.3, 0.108, 0.0, 0.04, 3.1], "1300 to 1400": [0.5, 0.055, 0.0, 0.03, 1.4], "1400 to 1500": [0.5, 0.054, 0.0, 0.03, 2.1], "1500 to 1600": [0.1, 0.051, 0.0, 0.02, 0.7], "1600 to 1700": [0.1, 0.034, 0.0, 0.02, 0.2], "1800 to 1900": [0.3, 0.027, 0.0, 0.02, 1.7]}}, "dielectric_response": {"method": "Perturbation theory in r²SCAN+rVV10 by our DFT code, on a shifted 2×2×2 mesh, with the ions' part from the harmonic modes at Γ. One soft mode can dominate that part in a cell, so these are medians over every cell.", "known_error": "These weren't themselves checked against measurements. In 356 oxide cells both constants were a median 2% above those of a method in VASP, whose static constant erred by about 25% against measured oxides. That one was 1.6 to 1.8 times too high for five of nine films with much La or Zr, and only 0.4 to 0.6 of the four highest measured constants, those of Nb₂O₅, SrTa₂O₆, LaLuO₃ and a bismuth borate.", "electronic_dielectric_constant": 3.38, "static_dielectric_constant": 8.99, "mean_born_charges_e": {"B": 2.0, "Ca": 2.44, "N": -2.27, "O": -1.95, "Si": 3.15}}, "notes_on_the_results": {"caution": ["In these cells, as last relaxed in r²SCAN+rVV10 by our DFT code, boron has only two neighbours within 2 Å at 5 of 30 sites. The learned potential's fast quench often leaves such atoms, which a real glass needn't have. In r²SCAN+rVV10, cells with them typically have a harmonic mode at 1,800 to 2,100 cm⁻¹, which cells without them lack."]}, "run_times": ["r²SCAN+rVV10 relaxation, perturbation theory with a field and Allen–Feldman sums in our DFT code, 6 runs (96 to 103 atoms): 328 to 452 s each on 16 vCPUs (AMD EPYC)."]}